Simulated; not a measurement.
{"formula": "YMg2Ag2Sn2", "space_group": "R-3m", "property": "electric field gradients and quadrupole couplings", "method": {"name": "r²SCAN", "program": "dft", "known_error": "In our tests on 74 crystals, 83 quadrupole couplings of various elements lay typically 10% from the measured ones, and within 25% four times in five, though small ones can be far off."}, "notes": ["The gradients are for atoms at rest. Vzz is the tensor's principal value of largest size. A coupling is the size of eQVzz/h, for the isotope's tabulated quadrupole moment Q (Stone, IAEA, INDC(NDS)-0833, 2021).", "Spin–orbit coupling is left out, which can move the gradients at and beside Sn. In our tests it moved some heavy elements' by next to nothing, and Bi's in Bi₂Se₃ by over half."], "caution": "Some of these results are doubtful; see the notes after them.", "structure": {"cell": {"a": 4.625, "c": 24.924}, "sites": [["Y", "3a", 0, 0, 0], ["Mg", "6c", 0, 0, 0.1384], ["Ag", "6c", 0, 0, 0.4411], ["Sn", "6c", 0, 0, 0.2641]], "relaxed_in": "r²SCAN", "starting_structure": "a calculated one from the Alexandria database"}, "values": {"sites": {"Y": {"Vzz_1e21_V_per_m2": null}, "Mg": {"Vzz_1e21_V_per_m2": 0.43, "asymmetry": 0.0, "Vzz_axis": "along c", "isotope": "25Mg", "quadrupole_coupling_size_MHz": 2.07, "highest_NQR_line_MHz": 0.62}, "Ag": {"Vzz_1e21_V_per_m2": -0.49, "asymmetry": 0.0}, "Sn": {"Vzz_1e21_V_per_m2": 5.02, "asymmetry": 0.0}}}, "ground_state": {"method": "r²SCAN", "program": "dft", "energy_above_hull_meV_per_atom": 44, "magnetic_order": "none"}, "notes_on_the_results": {"notes": ["In 10²¹ V/m², Vzz comes out as +0.2 (asymmetry 0.00) at Y. That isn't given as a value, since it changes much with the k-points.", "At Ag and Sn, a coarser mesh of k-points may change the gradient by up to a quarter, or by 0.04 × 10²¹ V/m² where it is small."]}, "run_times": {"this_property": ["r²SCAN single point with electric field gradients (7 atoms, 2,916 k-points): 11 s on 16 vCPUs (AMD EPYC).", "r²SCAN single point with electric field gradients (7 atoms, 1,372 k-points): 20 s on 4 vCPUs (AMD EPYC).", "Together these used 4.3 vCPU-minutes."]}}